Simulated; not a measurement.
{"formula": "Fe4Ir5Zn", "space_group": "P4/mmm", "property": "plasma frequency and Fermi velocity", "method": {"name": "r²SCAN", "program": "The DFT code and BoltzTraP2 26.3.1", "known_error": "In our tests on 28 metals, its plasma frequencies missed the measured ones by 13% in the median and were mostly too high, most of all in the magnets Fe and FeSn, at 1.7 and 2.6 times the measured."}, "notes": ["BoltzTraP2 interpolated the bands from 510 irreducible k-points. The sums over the Fermi surface are at 300 K, without spin–orbit coupling. The plasma frequency is Drude's, unscreened. All electrons are taken to have one mean free path λ, which isn't calculated. Correlations that make electrons heavier are left out.", "These are the figures of the magnetic order that is given, and can change much with that order.", "The remaining notes are on the crystal's structure and ground state.", "r²SCAN puts the magnetic metals Cr, Fe and Co too low in energy beside many of their compounds, so one that has been made can seem unstable, most of all where that element is among its competing phases.", "r²SCAN can give a metal moments that are too large, or that the real one lacks, and can choose the wrong order."], "caution": "The crystal's structure or ground state is in some doubt; see the notes after the results.", "values": {"plasma_frequency_eV": 3.33, "rms_fermi_velocity_1e5_m_per_s": 4.76, "resistivity_times_mean_free_path_1e-16_ohm_m2": 21.8, "lowest_plasma_frequency_eV": 2.96, "highest_plasma_frequency_eV": 3.5, "resistivity_times_mean_free_path_along_best_axis_1e-16_ohm_m2": 20.5, "resistivity_times_mean_free_path_along_worst_axis_1e-16_ohm_m2": 25.1}, "structure": {"cell": {"a": 2.992, "c": 14.968}, "sites": [["Fe", "2g", 0, 0, 0.1003], ["Fe", "2g", 0, 0, 0.3011], ["Ir", "1c", 0.5, 0.5, 0], ["Ir", "2h", 0.5, 0.5, 0.1996], ["Ir", "2h", 0.5, 0.5, 0.3988], ["Zn", "1b", 0, 0, 0.5]], "relaxed_in": "r²SCAN", "starting_structure": "a calculated one from the Alexandria database"}, "ground_state": {"method": "r²SCAN", "program": "dft", "energy_above_hull_meV_per_atom": 11, "magnetic_order": "antiferromagnetic"}, "notes_on_the_results": {"notes": ["The plasma frequency is 3.50 eV in the ab plane and 2.96 along c, with a root mean square of 3.33. On their own k-mesh, these sums have 0.25 states per eV and atom at the Fermi level.", "The resistivity times λ is 20.5 × 10⁻¹⁶ Ω m² in the ab plane and 25.1 along c, with a harmonic mean of 21.8.", "The remaining notes are on the crystal's structure and ground state.", "The crystal's relaxation moved far from the starting structure."]}, "run_times": {"this_property": ["r²SCAN single point with band energies, 8 runs (20 atoms, 324 k-points, spin-polarised): from 27 s (bands at 40 k-points) to 92 s (bands at 320 k-points) on 16 vCPUs (AMD EPYC), summing to 8.9 min.", "BoltzTraP2, band interpolation and Boltzmann transport, 4 runs (20 atoms, 24 bands): from 7 s (40 irreducible k-points) to 11 s (510 irreducible k-points) on 4 vCPUs (AMD EPYC), summing to 34 s.", "Together these used 2.4 vCPU-hours."]}}